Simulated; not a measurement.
{"formula": "Ba2SnS3F2", "space_group": "Pnma", "property": "Seebeck coefficient against doping and temperature", "of": {"carriers": "electrons"}, "method": {"name": "Boltzmann equation at a constant relaxation time, on r²SCAN's bands with spin–orbit coupling", "program": "The DFT code and BoltzTraP2 26.3.1", "known_error": "In our only tests with gaps over 1 eV in r²SCAN, on three oxides and TiCoSb, whose gaps reach 2.2 eV, it fell short of all 14 measured coefficients, typically by a third. Our checks add no k-points between the lines that a note describes, so a value can occasionally be off by several times what they show, above all where many bands cross near an edge, as in a supercell."}, "notes": ["Each mass is that of one parabolic band with as many electrons and the same conductivity or Seebeck coefficient.", "While one sign of carrier conducts, the coefficient depends on how the relaxation time changes with energy, and not on its length. The second set of values has scattering in proportion to the density of states, which in doped crystals missed measurements by more, nearly always falling short, and sometimes had the wrong sign.", "The highest power factor is sought among the dopings of 10¹⁷ to 10²¹ per cm³ that give the coefficient the carriers' own sign, and leave the Fermi level within 0.5 eV of the gap.", "Doping only moves the Fermi level in the static crystal's bands, which is crude at 10²¹ per cm³. Phonon drag and polarons are left out, and whether the crystal can be so doped or so heated isn't calculated.", "The remaining notes are on the crystal's structure and ground state.", "The gap in r²SCAN is typically 20 to 30% too narrow, by our tests."], "caution": "Some of these results are doubtful; see the notes after them.", "structure": {"cell": {"a": 6.255, "b": 19.333, "c": 6.361}, "sites": [["Ba", "8d", 0.247, 0.076, -0.0025], ["Sn", "4c", 0.3431, 0.25, 0.5838], ["S", "4c", 0.2368, 0.25, 0.9584], ["S", "8d", 0.2568, 0.6373, -0.0159], ["F", "8d", 0.0009, 0.4993, 0.2528]], "relaxed_in": "r²SCAN", "starting_structure": "a measured one from the Crystallography Open Database"}, "values": {"net_doping_per_cm3": [1e+18, 1e+19, 1e+20, 1e+21], "seebeck_coefficient_microvolt_per_K": {"300 K": [-519, -324, -150, -24], "600 K": [-612, -414, -222, -55], "900 K": [-660, -462, -266, -83]}, "seebeck_coefficient_with_scattering_by_density_of_states_microvolt_per_K": {"300 K": [-443, -249, -89, 11], "600 K": [-549, -352, -165, -4], "900 K": [-606, -408, -213, -31]}, "seebeck_coefficient_by_axis_microvolt_per_K": {"a": {"300 K": [-527, -332, -156, -24], "600 K": [-618, -420, -226, -58], "900 K": [-664, -466, -270, -87]}, "b": {"300 K": [-436, -238, null, null], "600 K": [-534, -336, null, null], "900 K": [null, null, null, null]}, "c": {"300 K": [-523, -328, -152, -20], "600 K": [-611, -413, -220, -46], "900 K": [-656, -458, -261, -75]}}, "conductivity_over_relaxation_time_1e18_per_ohm_m_s": {"300 K": [0.022, 0.22, 1.9, 10], "600 K": [0.016, 0.16, 1.5, 8.6], "900 K": [0.011, 0.11, 1.1, 6.7]}, "conductivity_over_relaxation_time_by_axis_1e18_per_ohm_m_s": {"a": {"300 K": [0.036, 0.35, 3.2, 18], "600 K": [0.027, 0.27, 2.5, 15], "900 K": [0.019, 0.19, 1.8, 12]}, "b": {"300 K": [0.0051, 0.047, null, null], "600 K": [0.0018, 0.017, null, null], "900 K": [null, null, null, null]}, "c": {"300 K": [0.027, 0.26, 2.3, 12], "600 K": [0.019, 0.19, 1.8, 10], "900 K": [0.013, 0.13, 1.3, 7.7]}}, "fermi_level_above_the_conduction_band_bottom_eV": {"300 K": [-0.09, -0.03, 0.05, 0.22], "600 K": [-0.25, -0.13, 0.0, 0.19], "900 K": [-0.44, -0.26, -0.07, 0.15]}, "conductivity_mass_in_electron_masses": {"300 K": [1.3, 1.3, 1.5, 2.8], "600 K": [1.8, 1.8, 1.9, 3.3], "900 K": [2.5, 2.5, 2.7, 4.2]}, "seebeck_mass_in_electron_masses": {"300 K": [1.2, 1.2, 1.3, 0.79], "600 K": [1.3, 1.3, 1.2, 0.92], "900 K": [1.2, 1.2, 1.2, 0.97]}, "highest_power_factor_over_relaxation_time_1e10_W_per_m_K2_s": {"300 K": 4.3, "600 K": 7.6, "900 K": 8.8}, "doping_at_that_power_factor_per_cm3": {"300 K": 1e+20, "600 K": 2e+20, "900 K": 3e+20}, "seebeck_coefficient_at_that_power_factor_microvolt_per_K": {"300 K": -153, "600 K": -176, "900 K": -187}, "gap_of_these_bands_eV": 2.75}, "ground_state": {"method": "r²SCAN", "program": "dft", "energy_above_hull_meV_per_atom": 0, "magnetic_order": "none"}, "notes_on_the_results": {"notes": ["The bands have a gap of 2.75 eV, against a gap of 2.79 eV without spin–orbit coupling.", "The sums count the calculated bands' states within 1.2 eV of the band edges, with BoltzTraP2's limit on the Fermi function's argument (fd._FD_XMAX) set to 60. For the second set, our script finds the mean squared velocity at each energy in bins of 0.005 meV, on up to eight randomly shifted k-meshes.", "BoltzTraP2 interpolated the bands from 369 k-points that symmetry leaves distinct, and misses further points near the edges by about 2 meV. The crystal's lattice planes lie up to 19.3 Å apart, so each k-point near a band edge was put on a line of 16 across the zone, at right angles to those planes. As a check, the sums were repeated with lines of half as many, and with a Fourier series that is smoother from one line to the next, each time with other random shifts. That changes the given tables of Seebeck coefficients and conductivities by 5% or less, with a coefficient's size taken as at least 86 μV/K and at most 500. Any that it changes by over 5%, or doesn't give, is null, as is an axis's coefficient wherever its conductivity is. So is any mass or power factor that rests on one, or itself changes by over 10%, or whose best doping isn't settled.", "The values without an axis are for grains of all orientations side by side. It can conduct under 5% as well along b as it does at best, so the coefficient there is of little use."]}, "run_times": {"this_property": ["r²SCAN+SOC single point with band energies, 3 runs (32 atoms, 12 k-points): from 22 s (bands at 4 k-points) to 98 s (bands at 57 k-points) on 16 vCPUs (AMD EPYC), summing to 2.7 min.", "r²SCAN+SOC single point with band energies, 3 runs (32 atoms, 12 k-points): from 2.9 min (bands at 107 k-points) to 6.3 min (bands at 106 k-points) on 16 vCPUs (Intel Xeon), summing to 15 min.", "BoltzTraP2, band interpolation and Boltzmann transport, 3 runs (32 atoms, 24 bands): from 13 s (205 irreducible k-points) to 35 s (369 irreducible k-points) on 4 vCPUs (AMD EPYC), summing to 76 s.", "Together these used 4.9 vCPU-hours."]}}